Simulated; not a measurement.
{"formula": "Mg2Ir5InB2", "space_group": "P4/mbm", "property": "Bader charges", "method": {"name": "r²SCAN, with Bader's analysis of the density", "program": "our DFT code", "known_error": "In our tests on over 100 crystals, our DFT code's and VASP's mean charges of an element differed by 0.01 e in the median, and by about 0.3 e at most, in perchlorates, where our DFT code's match a calculation with all the electrons."}, "notes": ["Sites are numbered by element in the order of the structure's list, and are given only where an element's atoms differ by 0.05 e or more.", "A Bader charge is not an oxidation state: in a salt it's usually smaller, and in an alloy it also counts how the atoms share the space.", "Our own script averages the atoms' charges, and gives any maximum of the density on a bond between two like atoms of a non-metal or metalloid to those atoms.", "Electrons between the atoms, as in an electride, count as an atom's unless the density has a maximum there.", "The values leave out spin–orbit coupling."], "structure": {"cell": {"a": 9.633, "c": 2.96}, "sites": [["Mg", "4g", 0.1775, 0.6775, 0], ["Ir", "2c", 0, 0.5, 0.5], ["Ir", "8j", 0.0713, 0.2241, 0.5], ["In", "2a", 0, 0, 0], ["B", "4g", 0.3776, 0.8776, 0]], "relaxed_in": "r²SCAN", "starting_structure": "a calculated one from the Alexandria database"}, "values": {"mean_charges_e": {"Mg": 1.66, "Ir": -0.89, "In": 0.71, "B": 0.19}, "charges_of_unlike_sites_e": {"Ir1": -0.73, "Ir2": -0.93}, "mean_basin_volumes_Å3": {"Mg": 5.3, "Ir": 20.1, "In": 13.5, "B": 6.3}}, "ground_state": {"method": "r²SCAN", "program": "our DFT code", "energy_above_hull_meV_per_atom": 0, "magnetic_order": "none"}, "run_times": {"this_property": ["Our DFT code, r²SCAN single point with Bader charges (20 atoms, 324 k-points): 48 s on 16 vCPUs (Intel Xeon)."]}}